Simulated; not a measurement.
{"formula": "Dy2Mn12P7", "space_group": "P-6", "property": "a calculation that gave no result", "of": {"calculation": "a search for hops corrected by DFT", "settings": {"ion": "P", "by": "interstitial", "directions": 1}}, "method": {"name": "a search for hops corrected by DFT, for the crystal as relaxed in r²SCAN", "program": "UPET 0.3.1, and our DFT code"}, "notes": ["The remaining notes are on the crystal's structure and ground state.", "Dy is calculated as trivalent, with its 4f electrons held in the core, so their moment and levels are left out. Its PAW file is pslibrary's, regenerated with an added f projector that was set by agreement with VASP.", "r²SCAN can give a metal moments that are too large, or that the real one lacks, and can choose the wrong order.", "r²SCAN's large moments on Mn made several metals' volumes over 5% too large in our tests."], "caution": "The crystal's structure or ground state is in some doubt; see the notes after the results.", "structure": {"cell": {"a": 9.639, "c": 3.673}, "sites": [["Dy", "1a", 0, 0, 0], ["Dy", "1d", "1/3", "2/3", 0.5], ["Mn", "3j", 0.0986, 0.3821, 0], ["Mn", "3j", 0.3917, 0.2178, 0], ["Mn", "3k", 0.0511, 0.7645, 0.5], ["Mn", "3k", 0.5356, 0.1046, 0.5], ["P", "1e", "2/3", "1/3", 0], ["P", "3j", 0.0833, 0.6209, 0], ["P", "3k", 0.2485, 0.0445, 0.5]], "relaxed_in": "r²SCAN", "starting_structure": "a calculated one from the Materials Project"}, "ground_state": {"method": "r²SCAN", "program": "our DFT code", "energy_above_hull_meV_per_atom": 0, "magnetic_order_without_4f_moments": "antiferromagnetic"}, "notes_on_the_results": {"notes": ["No barrier is given for interstitial P, since DFT didn't settle the saddle in 10 steps from the learned potential's structure. The search ran in the learned potential PET-OMat, in a supercell of 126 atoms that repeats every 10.3 Å, with the crystal's lattice held. The interstitial is neutral, since the crystal is a metal. As the potential relaxes it, without DFT, the interstitial can rest in several forms. Form A is a pair of P atoms 2.27 Å apart that share one P1 site. Form B, which is as low, is spread out, with 3 P atoms off their sites in place of 2, whose sites span 3.67 Å. Form C, which is 0.51 eV higher, is at (0.46, 0.06, 0.50), with 5 Mn at 2.23 to 2.58 Å, 3 more Mn at 3.14 to 3.29 Å, 1 Dy at 3.34 Å, 1 P at 2.33 Å and 4 more P at 2.76 to 3.24 Å (1 atom of Mn has moved 1.8 Å). In r²SCAN, with the potential's correction for the cell's size, form B is the lowest, and form A is 0.11 eV higher. Energies are counted from the interstitial's lowest form, and the potential's values, with the same correction for the cell's size, are in brackets. Those values, all of the potential's other figures below and the lengths of the hops come from structures that the potential relaxed and DFT didn't. The interstitial's hop calculated in r²SCAN is one from form B to form A, of 0.92 Å along c, with its saddle at 0.25 eV (0.11). DFT's steps broke off before they had settled the saddle at 0.25 eV, so that energy is only the last step's, and is no result. The potential's own energies, on structures that it relaxed and DFT didn't, give 0.11 eV. Taken as they stand, DFT's give a path along c at 0.25 eV, which includes +0.10 eV for the cell's size, from structures that the potential relaxed and DFT didn't. That figure comes from a run that broke down, so it is no result. In the supercell the potential has 0.10 eV for the saddle that limits its own easiest path, and on the same structures, with no atom moved, a second potential, MACE-MPA-0, has 0.10 eV.", "The remaining notes are on the crystal's structure and ground state.", "A non-collinear magnetic order, of which none was calculated, is likely to be lower.", "In its magnetic order, a distortion strains the crystal by up to 0.3% and shifts atoms by up to 0.04 Å, which is averaged out in the structure that is given."]}, "run_times": {"this_calculation": ["The learned potential PET-OMat, relaxations and nudged elastic bands for an interstitial's hops, then single points of the smaller cell in MACE-MPA-0 (127 atoms, at least 11 paths, minima and saddles relaxed again with 253 atoms): 4.2 h on 16 vCPUs (AMD EPYC).", "The learned potential PET-OMat, finite-difference Hessian to precondition DFT's steps, 3 runs (127 atoms): 2.0 min each on 4 vCPUs (AMD EPYC), summing to 6.0 min.", "Our DFT code, r²SCAN single point, 18 runs (127 atoms, 40 k-points, spin-polarised): 8.7 to 15 min each on 16 vCPUs (AMD EPYC), summing to 3.6 h.", "Together these used 125 vCPU-hours."]}}